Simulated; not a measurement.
{"formula": "C6H7BrO3", "space_group": "P2_12_12_1", "property": "point defect", "of": {"defect": "H vacancy", "site": ["H", "4a", 0.1842, 0.2231, 0.1806]}, "method": {"name": "r²SCAN+rVV10 supercell at one k-point, searched from several starting structures in PBEsol, corrected for its size, and set against HSE06's band edges", "program": "VASP 6.6.1, with our DFT code for the band edges and the permittivity, and pydefect 0.10.1 for the correction"}, "notes": ["The remaining notes are on the crystal's structure and ground state.", "In a crystal of molecules, the gap in r²SCAN+rVV10 was typically 35 to 45% narrower than by G₀W₀ in our tests."], "caution": "Some of these results are doubtful; see the notes after them.", "structure": {"cell": {"a": 6.341, "b": 8.372, "c": 12.366}, "sites": [["C", "4a", 0.0235, 0.1794, 0.1755], ["C", "4a", 0.0422, 0.5949, 0.4089], ["C", "4a", 0.1025, 0.4437, 0.8282], ["C", "4a", 0.1147, 0.7229, 0.2307], ["C", "4a", 0.1725, 0.3553, 0.7331], ["C", "4a", 0.2374, 0.4643, 0.9278], ["H", "4a", 0.0653, 0.9589, 0.6573], ["H", "4a", 0.0922, 0.2513, 0.3917], ["H", "4a", 0.0552, 0.3065, 0.6779], ["H", "4a", 0.1363, 0.8533, 0.23], ["H", "4a", 0.1842, 0.2231, 0.1806], ["H", "4a", 0.1672, 0.3969, 0.9949], ["H", "4a", 0.1613, 0.6483, 0.0226], ["O", "4a", 0.0158, 0.6733, 0.132], ["O", "4a", 0.1795, 0.5268, 0.7352], ["O", "4a", 0.2369, 0.6296, 0.9536], ["Br", "4a", 0.1533, 0.0412, 0.9791]], "relaxed_in": "r²SCAN+rVV10", "starting_structure": "a measured one from the Crystallography Open Database"}, "values": {"host_band_gap_eV": 5.37, "stable_charges": [1, 0, -1], "further_charges_may_be_stable": true, "transition_levels": [{"charges": "+1/0", "above_valence_band_eV": 0.29, "below_conduction_band_eV": 5.07}, {"charges": "0/-1", "above_valence_band_eV": 3.32, "below_conduction_band_eV": 2.05}], "formation_energy_with_fermi_level_at_valence_band_top_eV": {"+1": 1.63, "0": 1.93, "-1": 5.25}, "formation_energy_with_fermi_level_in_mid_gap_eV": 1.93, "growth_for_these_energies": {"chemical_potentials_from_elements_at_0_K_eV": {"H": -0.58}, "in_equilibrium_with": ["the phases into which the crystal would decompose, in its place", "elemental C", "solid (H₃O)Br·2H₂O from the Materials Project", "solid CO₂ from the Materials Project", "solid (H₃O)Br·3H₂O from the Materials Project"]}, "opposite_growth": {"chemical_potentials_from_elements_at_0_K_eV": {"H": -0.32}, "in_equilibrium_with": ["the phases into which the crystal would decompose, in its place", "elemental C", "solid (H₃O)Br·2H₂O from the Materials Project", "solid (H₃O)Br·3H₂O from the Materials Project", "solid CH₄ from the Materials Project"], "adds_to_formation_energy_eV": 0.26}, "unpaired_electrons": {"+1": 0, "0": 1, "-1": 0}, "capture_of_a_carrier": {"charge_before": -1, "captures": "hole", "zero_phonon_line_eV": 3.32, "relaxation_energy_eV": 0.83, "mean_phonon_energy_meV": 99, "huang_rhys_factor": null, "classical_barrier_to_nonradiative_capture_eV": 1.85, "emission_peak_if_radiative_eV": 2.49, "emission_width_at_300_K_eV": 0.69}}, "ground_state": {"method": "r²SCAN+rVV10", "program": "our DFT code", "energy_above_hull_meV_per_atom": 347, "magnetic_order": "none"}, "notes_on_the_results": {"notes": ["Charges from +3 to −1 were calculated, in a supercell of 136 atoms whose images lie 10.5 Å apart. There, at one mean-value k-point, away from Γ, VASP relaxed ten defect structures with PBEsol, and then, with r²SCAN+rVV10, the best at each charge that the defect held. A relaxation stops, often at its first step in the second functional, once it is predicted to gain under 4 meV more in the first or 8 meV in the second, and that gain is counted. One that runs out of steps may have up to 50 meV left. The size correction (after Kumagai and Oba) uses a static permittivity of 3.1 to 4.1 by axis. Of the seven sites that H has, only three were calculated.", "Aligned by the mean electrostatic potential, HSE06's valence-band top lies 0.48 eV below r²SCAN+rVV10's, and its conduction-band bottom 0.50 eV above r²SCAN+rVV10's, whose gap is 4.40 eV with the supercell's settings. Unless it is said below, a deep level stays put while those edges move, so its depth changes by that edge's shift.", "At a charge of +1, its nearest C (at first 1.08 Å away) moves about 0.3 Å outwards. At a charge of 0, with one unpaired electron and 70% of the atoms' spin on one C, its nearest C (at first 1.08 Å away) moves about 0.05 Å outwards. At a charge of −1, its nearest C (at first 1.08 Å away) moves about 0.05 Å inwards.", "By these energies the crystal can't form from Br₂, H₂ and O₂ at 1000 K and 1 bar (−1.08 eV for Br, −0.71 eV for H and −1.10 eV for O), so, of the growths that its competing phases allow, the one that needs the least of those gases is taken, whether or not it is the best. These energies put the crystal 347 meV per atom above its competing phases of other formulas, so it is taken as level with them, which narrows the chemical potentials' range or fixes them.", "At a charge of −1 the defect can capture a hole from the valence-band top, which frees 3.32 eV. The atoms then move, by 3.0 amu^½ Å in mass-weighted distance, and give 0.83 eV to phonons, so the emission peaks at 2.49 eV. Of that relaxation, 0.13 eV is the correction for the cell's size, mostly for the ions' polarisation beyond it. The motion and its forces are only those within the cell. By the forces that set off that motion, the phonons' mean energy is 99 meV, and so the Huang–Rhys factor is 8.5. That makes the band 0.68 eV wide at half its height in the cold, and 0.69 eV at 300 K. The two states' parabolas cross 1.9 eV up, which is the classical barrier to capture without light. Any error in HSE06's gap passes into these energies. Stiff modes rule the phonons' mean energy, and far softer ones the atoms' motion, so that Huang–Rhys factor can't be trusted. The hole is taken from its band's edge, though by this method it first traps itself in this crystal, by perhaps 0.21 eV, which would lower the zero-phonon line by as much. In our tests in GaN, this method's emission peaks were 0.15 to 0.9 eV too low.", "It didn't settle on every site, so a lower one may have been missed.", "A separate search, for the crystal's doping limits, found this defect lower, with a formation energy at the valence-band top of 3.66 eV at a charge of −1, though perhaps on another site. So a stable charge or a level may be missing or wrong here.", "With the Fermi level less than 0.12 eV below the conduction-band bottom its energy is below zero, so it would form until it had pushed the Fermi level back. No growth is in equilibrium with so unstable a crystal. Its own atoms' chemical potentials are on average 0.35 eV higher than those that are used, and one element's may be many times that, which would shift the formation energies, but not the levels.", "The level (+1/0) lies inside r²SCAN's own valence band, and would leave the gap if it moved with that edge to HSE06's. By this method, the last hole at a charge of +1 is bound hardly more deeply, if at all, than one that traps itself in the perfect crystal, which gains perhaps 0.21 eV with its self-interaction avoided. So it may belong or pass to the host, and that charge may not be stable. HSE06 often makes so wide a gap too narrow, by a few tenths of an eV or, in the widest, by over 2 eV, so levels may lie further from one edge or both than is given, and one just inside the true gap may be missed. The edges' error also passes into the formation energies of charged states, and of those with a shallow or localised carrier.", "The remaining notes are on the crystal's structure and ground state.", "Its volume ends 5% smaller than in the measured structure from which it began. The calculation leaves out thermal and zero-point expansion."], "on_the_method": {"known_error": "This sort of defect wasn't checked systematically, but donors' levels deeper than 0.1 eV were 0.4 eV from measured ones on average, and anion vacancies' 0.6 eV; formation energies were 0.5 eV off for Schottky and Frenkel pairs, nearly all in halides, and a like calculation of neutral oxygen vacancies was 0.8 eV off."}}, "run_times": {"this_property": ["Our DFT code, r²SCAN single point, 2 runs (68 atoms): 13 s (18 k-points) and 17 s (72 k-points) on 16 vCPUs.", "Our DFT code, r²SCAN single point with band energies, 3 runs (68 atoms): from 9 s (18 k-points, bands at 4 k-points) to 26 s (18 k-points, bands at 36 k-points) on 16 vCPUs (AMD EPYC), summing to 53 s.", "Our DFT code, HSE06 single point (68 atoms, 12 k-points): 82 s on 32 vCPUs (Intel Xeon).", "Our DFT code, r²SCAN DFPT Γ-point phonons, permittivity and Born charges with their ground state (68 atoms, 18 k-points, further k-points of its own for the field's response): 2.6 min on 16 vCPUs (AMD EPYC).", "pydefect, finite-size charge corrections, 8 runs: 2 to 4 s each on 4 vCPUs, summing to 19 s.", "Its runs, timed or not, include those on the perfect crystal, and any on an element, but not those behind its hull of competing phases."]}}